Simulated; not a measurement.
{"formula": "Sc3AlN", "space_group": "Pm-3m", "property": "vacancy", "of": {"defect": "Al vacancy", "charge": 0}, "method": {"name": "r²SCAN supercell, relaxed in a fixed cell", "program": "dft", "known_error": "In 25 pure metals the vacancy's energy was 0.3 eV from the measured one on average and up to 1.1 eV off; no alloy or metallic compound was checked, and of magnetic compounds only two oxides, whose O vacancies were 0.3 and 0.9 eV too high."}, "notes": ["It is in a supercell of 50 atoms that repeats every 9.8 Å.", "In the compound the chemical potential of Al is at most its element's, and wherever it is lower, the vacancy costs less by as much."], "caution": "Some of these results are doubtful; see the notes after them.", "structure": {"cell": {"a": 4.404}, "sites": [["Sc", "3c", 0, 0.5, 0.5], ["Al", "1a", 0, 0, 0], ["N", "1b", 0.5, 0.5, 0.5]], "relaxed_in": "r²SCAN", "starting_structure": "a calculated one, made by putting other elements into a structure from the Materials Project or the Crystallography Open Database and relaxing it with the learned potential PET-OMat"}, "values": {"formation_energy_with_its_atom_put_in_its_element_eV": 4.06, "the_same_with_no_atom_moved_eV": 4.13, "element_as": "fcc Al (space group Fm-3m)", "change_of_net_moment_muB": null}, "ground_state": {"method": "r²SCAN", "program": "dft", "energy_above_hull_meV_per_atom": 0, "magnetic_order": "none"}, "notes_on_the_results": {"notes": ["Relaxing moves the nearest atoms: 12 Sc by 0.03 Å outwards.", "A learned potential (PET-OMat) gave DFT its first guess, and found no other low minimum by pushing the atoms around this vacancy.", "It came out with a moment of 3.1 μB, which isn't settled, since r²SCAN gives false moments to some non-magnetic metals."]}, "run_times": {"this_property": ["The learned potential PET-OMat, relaxations of a supercell with a vacancy (49 atoms, 1 defect position): 21 s on 16 vCPUs (Intel Xeon).", "r²SCAN relaxation in a fixed cell, 2 runs (49 atoms, 3×3×3 k-mesh): 37 s (4 steps) and 1.9 min (spin-polarised, 2 steps) on 16 vCPUs.", "r²SCAN relaxation in a fixed cell (50 atoms, 3×3×3 k-mesh, 4 steps): 6 s on one H100 GPU.", "r²SCAN single point, 2 runs (49 atoms, 3×3×3 k-mesh, spin-polarised): 4 s each on one H100 GPU.", "r²SCAN single point, 5 runs: from 11 s (5 atoms, 270 k-points) to 48 min (49 atoms, 3×3×3 k-mesh, spin-polarised) on 4 vCPUs, summing to 95 min.", "r²SCAN single point (49 atoms, 180 k-points, spin-polarised): 4.7 min on 16 vCPUs (AMD EPYC).", "Together these used 8.4 vCPU-hours and 14 s of an H100.", "Its runs, timed or not, include those on the perfect crystal, but not any shared ones behind its element's energy."]}}